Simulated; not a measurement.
{"formula": "Zr5In4Al", "space_group": "P4/mmm", "property": "electric field gradients and quadrupole couplings", "method": {"name": "r²SCAN", "program": "dft", "known_error": "In our tests on 74 crystals, 83 quadrupole couplings of various elements lay typically 10% from the measured ones, and within 25% four times in five, though small ones can be far off."}, "notes": ["The gradients are for atoms at rest. Vzz is the tensor's principal value of largest size. A coupling is the size of eQVzz/h, for the isotope's tabulated quadrupole moment Q (Stone, IAEA, INDC(NDS)-0833, 2021). A site's number counts its element's sites in the structure's order.", "Spin–orbit coupling is left out, which can move the gradients at and beside In. In our tests it moved some heavy elements' by next to nothing, and Bi's in Bi₂Se₃ by over half."], "values": {"sites": {"Zr1": {"Vzz_1e21_V_per_m2": 5.38, "asymmetry": 0.0, "isotope": "91Zr", "quadrupole_coupling_size_MHz": 22.9, "highest_NQR_line_MHz": 6.87}, "Zr2": {"Vzz_1e21_V_per_m2": 5.06, "asymmetry": 0.0, "isotope": "91Zr", "quadrupole_coupling_size_MHz": 21.5, "highest_NQR_line_MHz": 6.46}, "Zr3": {"Vzz_1e21_V_per_m2": 4.17, "asymmetry": 0.0, "isotope": "91Zr", "quadrupole_coupling_size_MHz": 17.7, "highest_NQR_line_MHz": 5.32}, "In1": {"Vzz_1e21_V_per_m2": -14.7, "asymmetry": 0.0, "isotope": "115In", "quadrupole_coupling_size_MHz": 274, "highest_NQR_line_MHz": 45.7}, "In2": {"Vzz_1e21_V_per_m2": -14.6, "asymmetry": 0.0, "isotope": "115In", "quadrupole_coupling_size_MHz": 273, "highest_NQR_line_MHz": 45.5}, "Al": {"Vzz_1e21_V_per_m2": -2.89, "asymmetry": 0.0, "Vzz_axis": "along c", "isotope": "27Al", "quadrupole_coupling_size_MHz": 10.3, "highest_NQR_line_MHz": 3.08}}}, "structure": {"cell": {"a": 3.12, "c": 21.995}, "sites": [["Zr", "1a", 0, 0, 0], ["Zr", "2g", 0, 0, 0.2026], ["Zr", "2g", 0, 0, 0.4098], ["In", "2h", 0.5, 0.5, 0.1016], ["In", "2h", 0.5, 0.5, 0.3053], ["Al", "1d", 0.5, 0.5, 0.5]], "relaxed_in": "r²SCAN", "starting_structure": "a calculated one from the Alexandria database"}, "ground_state": {"method": "r²SCAN", "program": "dft", "energy_above_hull_meV_per_atom": 11, "magnetic_order": "none"}, "notes_on_the_results": {"notes": ["By Löwdin's projections, Al's p orbital along the axis of Vzz holds 0.93 electrons, and the two across it 0.73 each on average. These counts move charge from anions to cations, so they compare only between sites with like neighbours, and to about 0.03 electron. In our tests an imbalance of under 0.2 electron followed the gradient poorly.", "At Zr1, Zr2, Zr3, In1 and In2, a coarser mesh of k-points may change the gradient by up to a quarter, or by 0.04 × 10²¹ V/m² where it is small."]}, "run_times": {"this_property": ["r²SCAN single point with electric field gradients (10 atoms, 2,028 k-points): 16 s on 16 vCPUs (AMD EPYC).", "r²SCAN single point with electric field gradients (10 atoms, 800 k-points): 33 s on 4 vCPUs (AMD EPYC).", "r²SCAN single point (10 atoms, 484 k-points): 23 s on 4 vCPUs (AMD EPYC).", "Together these used 8.0 vCPU-minutes."]}}